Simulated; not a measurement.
{"formula": "Nb3Fe5Co3Al", "space_group": "P3m1", "property": "relaxed structure and formation energy", "method": {"name": "r²SCAN", "program": "dft", "known_error": "On magnetic metals in our tests, it missed measured formation enthalpies by 0.08 eV per atom and volumes by 2% on average. Its competing phases and elements may have used any of our builds. Put on one zero, their energies agreed within 0.13 meV per atom in nine of ten, but about one magnetic run in fifty ended in another state."}, "notes": ["A learned potential took the relaxation's first steps, and DFT finished it. No distortion of lower symmetry was looked for, except any that an order of spins or orbitals brings, so the crystal may be unstable against one.", "The hull is built from a list of measured and predicted phases of these elements, in the same method. Most of those were relaxed by a learned potential and then loosely by DFT, which in a few left the potential's cell as it was.", "In our tests the cohesive energies of 22 transition metals missed by 0.4 eV per atom on average, and a compound carries its elements' errors in proportion.", "The states at the Fermi level are averaged over about 0.1 eV.", "A label such as Nb1 counts that element's sites, in the structure's order.", "Our list of phases has no other structure of this formula, so none was compared.", "r²SCAN puts the magnetic metals Cr, Fe and Co too low in energy beside many of their compounds, so one that has been made can seem unstable, most of all where that element is among its competing phases. In our tests, the formation energies of CoSb, Co₂P, Zr₂Co, HfCo₂, FeGe, FeSi and Cr₃Si lay about 0.1 to 0.2 eV per atom above measured ones, but those of Pt's alloys with Cr or Fe (CrPt₃, FePt, FePt₃ and Fe₃Pt) lay about as far below.", "r²SCAN can give a metal moments that are too large, or that the real one lacks, and can choose the wrong order."], "values": {"formation_energy_eV_per_atom": -0.093, "energy_above_hull_meV_per_atom": 118, "cohesive_energy_eV_per_atom": 5.13, "band_gap_eV": 0.0, "states_at_fermi_level_per_eV_per_atom": 0.95, "unenhanced_sommerfeld_coefficient_mJ_per_K2_per_mol_of_atoms": 2.23, "density_g_per_cm3": 8.05, "volume_Å3_per_atom": 13.09, "magnetic_order": "ferrimagnetic", "kind_of_order_is_decided_in_this_method": true, "net_moment_μB_per_formula_unit": 13.87, "dimensions_of_bonding": 3, "is_polar": true, "nearest_neighbours_Å": {"Co–Co": 2.33, "Fe–Co": 2.35, "Fe–Fe": 2.4, "Co–Al": 2.73, "Nb–Fe": 2.77, "Nb–Co": 2.81}, "neighbours": {"Nb1": "6 Fe (3 at 2.77 and 3 at 2.82 Å), 6 Co at 2.82 Å, 3 Al at 2.94 Å and 1 Nb at 2.95 Å", "Nb2": "6 Fe (3 at 2.78 and 3 at 2.81 Å), 6 Co at 2.84 Å and 4 Nb (1 at 2.95 and 3 at 2.96 Å)", "Nb3": "3 Co at 2.81 Å, 9 Fe (6 at 2.81 and 3 at 2.86 Å), 1 Al at 2.92 Å and 3 Nb at 2.96 Å", "Fe1": "3 Co at 2.35 Å, 3 Fe at 2.49 Å and 6 Nb (3 at 2.81 and 3 at 2.86 Å) [icosahedron]", "Fe2": "3 Co at 2.36 Å, 3 Fe at 2.44 Å, 3 Nb at 2.82 Å and 3 Al at 2.84 Å [icosahedron]", "Fe3": "6 Fe at 2.40 to 2.49 Å, 4 Nb (1 at 2.77, 1 at 2.78 and 2 at 2.81 Å) and 2 Al at 2.84 Å [icosahedron]", "Co": "4 Co (2 at 2.33 and 2 at 2.51 Å), 2 Fe at 2.35 and 2.36 Å, 1 Al at 2.73 Å and 5 Nb (1 at 2.81, 2 at 2.82 and 2 at 2.84 Å) [icosahedron]", "Al": "3 Co at 2.73 Å, 9 Fe at 2.84 Å and 4 Nb (1 at 2.92 and 3 at 2.94 Å)"}, "lowest_mixture_of_other_formulas": [{"formula": "Fe9Co7", "space_group": "Pm-3m", "share_of_atoms": 0.565, "formation_energy_eV_per_atom": -0.205, "structure_is_from": "the Materials Project"}, {"formula": "Nb2Al", "space_group": "P4_2/mnm", "share_of_atoms": 0.246, "formation_energy_eV_per_atom": -0.349, "structure_is_from": "the Materials Project"}, {"formula": "Nb6Fe7", "space_group": "R-3m", "share_of_atoms": 0.184, "formation_energy_eV_per_atom": -0.033, "structure_is_from": "the Materials Project"}, {"formula": "Co2NbAl", "space_group": "Fm-3m", "share_of_atoms": 0.006, "formation_energy_eV_per_atom": -0.458, "structure_is_from": "the Materials Project"}], "energy_above_that_mixture_meV_per_atom": 118}, "structure": {"cell": {"a": 4.838, "c": 7.752}, "sites": [["Nb", "1a", 0, 0, 0], ["Nb", "1a", 0, 0, 0.3809], ["Nb", "1b", "1/3", "2/3", 0.506], ["Fe", "1c", "2/3", "1/3", 0.426], ["Fe", "1c", "2/3", "1/3", 0.9483], ["Fe", "3d", 0.8344, 0.1656, 0.6913], ["Co", "3d", 0.4939, 0.5061, 0.188], ["Al", "1b", "1/3", "2/3", 0.8822]], "relaxed_in": "r²SCAN", "before_relaxation": {"source": "a calculated one, made by putting other elements into a structure from the Materials Project or the Crystallography Open Database and relaxing it with the learned potential PET-OMat", "space_group": "P3m1", "cell": {"a": 4.778, "c": 7.757}, "sites": [["Nb", "1a", 0, 0, 0], ["Nb", "1a", 0, 0, 0.3739], ["Nb", "1b", "1/3", "2/3", 0.5152], ["Fe", "1c", "2/3", "1/3", 0.4342], ["Fe", "1c", "2/3", "1/3", 0.9433], ["Fe", "3d", 0.8349, 0.1651, 0.6921], ["Co", "3d", 0.4966, 0.5034, 0.1905], ["Al", "1b", "1/3", "2/3", 0.8852]]}}, "notes_on_the_results": {"notes": ["The formation energy is relative to bcc Nb, ferromagnetic bcc Fe, ferromagnetic fcc Co (lower in r²SCAN than its usual form) and fcc Al."]}, "run_times": {"relaxation_and_ground_state": ["The learned potential PET-OMat, first guess at the structure, which DFT may not use (12 atoms): 10 s on 4 vCPUs (AMD EPYC).", "r²SCAN single point, 2 runs (12 atoms, spin-polarised): 48 s (75 k-points) and 81 s (243 k-points, light settings) on 4 vCPUs.", "r²SCAN relaxation (12 atoms, 288 k-points, spin-polarised, 6 steps): 1.9 min on 4 vCPUs (Intel Xeon 6975P-C).", "r²SCAN relaxation, 4 runs (spin-polarised): from 28 s (12 atoms, 288 k-points, 6 steps) to 95 s (24 atoms, 128 k-points, 8 steps) on 16 vCPUs (AMD EPYC), summing to 3.2 min.", "r²SCAN single point, 12 runs (12 atoms): from 13 s (243 k-points, light settings) to 3.1 min (700 k-points, spin-polarised) on 4 vCPUs, summing to 10 min.", "r²SCAN single point, 12 runs (spin-polarised): from 14 s (24 atoms, 144 k-points, light settings) to 91 s (24 atoms, 400 k-points) on 16 vCPUs (AMD EPYC), summing to 6.0 min.", "r²SCAN single point with band energies (12 atoms, 800 k-points, bands at 190 k-points, spin-polarised): 2.1 min on 4 vCPUs (AMD EPYC 9R45).", "Together these used 3.6 vCPU-hours."]}}